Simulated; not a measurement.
{"formula": "C9H13N4NdO9", "space_group": "P-1", "property": "orbital make-up of the electronic states", "method": {"name": "r²SCAN+rVV10, with Löwdin's projections of the states", "program": "our DFT code", "known_error": "In our tests on 61 crystals, our DFT code and VASP agreed within 0.05 eV on a centre and 1 point on a share nine times in ten, but another choice of orbitals often changes a share by 10 to 60% of itself, and typically moves a centre by 0.1 eV, or by 0.3 for an early metal's d and 0.7 for a metal's p."}, "notes": ["Our DFT code projects the states on free atoms' orbitals, made orthogonal by Löwdin's method, and our own script averages over energy, so counts and shares are approximate.", "A shell's centre is the mean energy of the middle 80% of its filled states, over all its element's atoms, and its marks are the means around their 10% and 90% points. Its count includes its share of the bonds, so a formally empty shell has one too.", "Energies are from the valence-band top, and states are counted down to −12 eV. A shell may have gaps between its marks, so its centre is a mean and needn't be a level. Weight in a distant band can pull a mark far out, and the centre too.", "The shares of the highest filled and the lowest empty state are means over any states that are degenerate with them. Those within 0.3 eV can differ, since a flatter band nearby can outweigh that state.", "The rest of the states lies in shells that aren't named, such as most elements' outer s, or in no orbital, as between the atoms. Most metals' empty p shells aren't projected on, so their neighbours' counts and shares take in part of that weight.", "The d shell of Nd is wide enough to take in part of the neighbours' states, so its weight in the filled states can be too high.", "The remaining notes are on the crystal's structure and ground state.", "Nd is calculated as trivalent, with its 4f electrons held in the core, so their moment and levels are left out. Its PAW file is pslibrary's, regenerated with an added f projector that was set by agreement with VASP.", "The gap in r²SCAN+rVV10 is usually too narrow, but the 4f levels that are left out, above all Pr's and Tb's, can really lie inside a wide gap, and make the real one narrower still."], "caution": "Some of these results are doubtful; see the notes after them.", "structure": {"cell": {"a": 7.811, "b": 9.681, "c": 10.36, "alpha": 117.75, "beta": 106.97, "gamma": 94.97}, "sites": [["Nd", "2i", 0.2159, 0.2064, 0.3091], ["C", "2i", 0.0095, 0.5843, 0.2731], ["C", "2i", 0.0179, 0.1968, 0.9519], ["C", "2i", 0.0516, 0.7011, 0.2365], ["C", "2i", 0.0616, 0.3144, 0.9036], ["C", "2i", 0.1365, 0.5963, 0.4189], ["C", "2i", 0.1484, 0.5448, 0.8265], ["C", "2i", 0.2192, 0.4432, 0.0028], ["C", "2i", 0.265, 0.558, 0.9646], ["C", "2i", 0.4306, 0.6917, 0.0719], ["O", "2i", 0.0767, 0.1197, 0.4517], ["O", "2i", 0.1342, 0.9125, 0.1294], ["O", "2i", 0.1258, 0.8732, 0.8256], ["O", "2i", 0.1365, 0.2145, 0.0743], ["O", "2i", 0.1559, 0.4688, 0.4188], ["O", "2i", 0.2185, 0.7379, 0.5367], ["O", "2i", 0.4504, 0.3894, 0.5815], ["O", "2i", 0.4498, 0.0851, 0.4129], ["O", "2i", 0.4985, 0.2722, 0.2571], ["N", "2i", 0.3309, 0.1453, 0.7233], ["N", "2i", 0.3434, 0.1061, 0.8301], ["N", "2i", 0.4723, 0.2721, 0.7811], ["N", "2i", 0.4912, 0.2058, 0.9604], ["H", "2i", 0.0367, 0.8491, 0.538], ["H", "2i", 0.1491, 0.1194, 0.5471], ["H", "2i", 0.1733, 0.8025, 0.3153], ["H", "2i", 0.1769, 0.6354, 0.7967], ["H", "2i", 0.1565, 0.9092, 0.9362], ["H", "2i", 0.2068, 0.957, 0.8227], ["H", "2i", 0.3061, 0.4529, 0.1109], ["H", "2i", 0.3827, 0.7343, 0.6793], ["H", "2i", 0.4491, 0.5028, 0.6367], ["H", "2i", 0.4412, 0.9711, 0.3552], ["H", "2i", 0.4219, 0.8594, 0.5577], ["H", "2i", 0.4657, 0.3509, 0.6569], ["H", "2i", 0.4972, 0.2383, 0.1505]], "relaxed_in": "r²SCAN+rVV10", "starting_structure": "a measured one from the Crystallography Open Database"}, "values": {"filled_shells": {"Nd 5d": {"electrons_per_atom": 1.1, "centre_eV": -4.34, "lower_mark_eV": -7.6, "upper_mark_eV": -1.8}, "C 2p": {"electrons_per_atom": 2.6, "centre_eV": -5.08, "lower_mark_eV": -10.2, "upper_mark_eV": -1.0}, "O 2p": {"electrons_per_atom": 4.9, "centre_eV": -3.9, "lower_mark_eV": -7.9, "upper_mark_eV": -1.2}, "N 2p": {"electrons_per_atom": 3.3, "centre_eV": -4.03, "lower_mark_eV": -10.1, "upper_mark_eV": -1.4}, "H 1s": {"electrons_per_atom": 0.4, "centre_eV": -6.8, "lower_mark_eV": -9.1, "upper_mark_eV": -3.6}}, "shares_within_0.3_eV_of_the_valence_band_top_percent": {"C 2p": 67, "N 2p": 28, "O 2p": 4, "the rest": 1}, "shares_within_0.3_eV_of_the_conduction_band_bottom_percent": {"C 2p": 73, "O 2p": 17, "N 2p": 4, "Nd 5d": 2, "the rest": 4}, "shares_of_the_highest_filled_state_percent": {"C 2p": 68, "N 2p": 27, "O 2p": 4, "the rest": 1}, "shares_of_the_lowest_empty_state_percent": {"C 2p": 73, "O 2p": 17, "N 2p": 4, "Nd 5d": 2, "the rest": 4}}, "ground_state": {"method": "r²SCAN+rVV10", "program": "our DFT code", "energy_above_hull_meV_per_atom": 156, "magnetic_order_without_4f_moments": "none"}, "notes_on_the_results": {"notes": ["What a shell has below the lowest energy that is counted, as in the 2s bands of N, O and F, is left out, so its count can be short. That limit may run through a band here, so the marks and centres of C 2p and N 2p may depend on it.", "The remaining notes are on the crystal's structure and ground state.", "Its volume ends 5% smaller than in the measured structure from which it began. The calculation leaves out thermal and zero-point expansion."]}, "run_times": {"this_property": ["Our DFT code, r²SCAN+rVV10 single point with density of states (72 atoms, 36 k-points, 392-point k-mesh for the density of states): 4.0 min on 16 vCPUs (AMD EPYC)."]}}